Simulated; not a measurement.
{"formula": "AlSiP3", "space_group": "Pnma", "property": "point defect", "of": {"defect": "S on P's site", "site": ["P", "4c", 0.1136, 0.25, 0.0878]}, "method": {"name": "DD-RSH-CAM supercell at one k-point, with the atoms held where r²SCAN left them after a search in PBEsol, and corrected for its size", "program": "VASP 6.6.1, with our DFT code for the band gap and the permittivities, and pydefect 0.10.1 for the correction", "known_error": "Seventeen donors' levels were 0.19 eV from measured ones on average, but the six deeper than 0.1 eV were 0.4 off and the worst 1.7."}, "notes": ["Only the nearest neighbours are listed, so longer bonds may be left out.", "A shallow level's depth isn't the hybrid's own, since the model takes its mass and permittivity from the study in r²SCAN."], "values": {"host_band_gap_eV": 0.79, "stable_charges": [1, 0], "transition_levels": [{"charges": "+1/0", "above_valence_band_eV": 0.77, "below_conduction_band_eV": 0.01, "kind": "shallow donor"}]}, "structure": {"cell": {"a": 5.886, "b": 9.886, "c": 6.114}, "sites": [["Al", "4a", 0, 0, 0], ["Si", "4c", 0.0001, 0.25, 0.4378], ["P", "4c", 0.1136, 0.25, 0.0878], ["P", "8d", 0.1101, 0.0588, 0.6068]], "relaxed_in": "r²SCAN", "starting_structure": "a measured one from the Crystallography Open Database"}, "ground_state": {"method": "r²SCAN", "program": "our DFT code", "energy_above_hull_meV_per_atom": 12, "magnetic_order": "none"}, "notes_on_the_results": {"notes": ["Charges from +1 to −1 were calculated, in a supercell of 80 atoms whose images lie 11.8 Å apart. There, at one mean-value k-point, away from Γ, VASP relaxed 13 defect structures with PBEsol, and then, with r²SCAN, the best at each charge that the defect held. A relaxation stops, often at its first step in the second functional, once it is predicted to gain under 4 meV more in the first or 8 meV in the second, and that gain is counted. One that runs out of steps may have up to 50 meV left. The size correction (after Kumagai and Oba) uses a static permittivity of 15 to 22 by axis. Of two sites it is on the one that is lowest at a charge of +1, by 0.34 eV in PBEsol. Its other charges were started only there, and on another site its levels may differ.", "VASP then ran DD-RSH-CAM on three of the defect's structures and on the perfect cell, with the atoms held. Those are the states that were stable in r²SCAN or might become so, and the hybrid hasn't tested any other charge. The valence-band top is the perfect cell's highest level, moved by r²SCAN's step from its k-point to the true top, and the gap of 0.8 eV is DD-RSH-CAM's by our DFT code. DD-RSH-CAM's share of exact exchange falls from 100% at short range to 8% at long range, which is the inverse of the crystal's electronic permittivity, and is half way between at 0.4 Å.", "As the Fermi level rises through the gap, the defect's charge goes from +1 to 0. (+1/0) is shallow: no deeper state of its electron was found, and a hydrogen-like model with a calculated band mass of 0.31 free-electron masses binds it by roughly 0.014 eV. No negative state was found to be stable in the gap (though the crossing (+1/−1) lies only 0.17 eV inside the conduction band).", "Counting from the valence-band top, the study from r²SCAN's energies, in HSE06's gap of 0.9 eV, has (+1/0) shallow, about 0.014 eV from the conduction-band bottom by a hydrogen-like model.", "At a charge of +1, it has 2 Si at 2.22 to 2.27 Å, where P had 2 Si at 2.24 to 2.28 Å and 2 Al at 2.62 Å (of which 2 Al are now 2.84 Å away).", "In DD-RSH-CAM some of the charge is in a band at a charge of 0, so that state is left out.", "These further numbers aren't settled. A state at a charge of 0 isn't counted, since some of the charge is in a band. If it is counted, then by DD-RSH-CAM's own states, at +1, 0 and −1, (+1/0) lies 0.25 eV inside the conduction band. The energy of so spread an electron depends on the cell. At its one k-point, the perfect crystal's lowest empty level lies 0.55 eV above the conduction-band bottom, and the electron gains up to 0.14 eV by exchange with itself.", "The remaining notes are on the crystal's structure and ground state.", "At its size, the gap in r²SCAN is typically 20 to 40% too narrow, by our tests, and can be under half the real one."]}, "run_times": {"this_property": ["Our DFT code, r²SCAN DFPT permittivity and Born charges with their ground state (20 atoms, 48 k-points, 280-point k-mesh for the density and further k-points of its own for the field's response): 68 s on 16 vCPUs (AMD EPYC).", "Our DFT code, RPA@r²SCAN dielectric matrix at one q-point with its ground state (20 atoms, 2 k-points, 1,484 empty bands, 150 eV screening cutoff): 58 s on 16 vCPUs (AMD EPYC).", "Our DFT code, DD-RSH-CAM single point (20 atoms, 75 k-points): 2.8 min on 16 vCPUs (AMD EPYC).", "Our DFT code, DD-RSH-CAM's screened stand-in single point with band energies (20 atoms, 75 k-points, bands at 6 k-points): 5.3 min on 16 vCPUs (AMD EPYC).", "Our DFT code, r²SCAN single point (20 atoms, 36 k-points): 7 s on 4 vCPUs (AMD EPYC).", "Our DFT code, HSE06 single point with band energies (20 atoms, 75 k-points, bands at 6 k-points): 4.6 min on 16 vCPUs (AMD EPYC).", "Our DFT code, r²SCAN single point with band energies (20 atoms, 75 k-points, bands at 4 k-points): 11 s on 4 vCPUs (AMD EPYC).", "Our DFT code, r²SCAN DFPT Γ-point phonons, permittivity and Born charges with their ground state (20 atoms, 48 k-points, 280-point k-mesh for the density and further k-points of its own for the field's response): 88 s on 16 vCPUs (AMD EPYC).", "pydefect, finite-size charge corrections, 14 runs: 2 to 3 s each on 4 vCPUs, summing to 40 s.", "Its runs, timed or not, include those on the perfect crystal, and the semilocal search for the defect's structures."]}}